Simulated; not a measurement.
{"formula": "SrAg2GeSe2S2", "space_group": "C2", "property": "dielectric response", "method": {"name": "r²SCAN perturbation theory, at 0 K", "program": "dft", "known_error": "In our tests against measurements, in r²SCAN, electronic permittivities over 5, in transition metals' compounds, were typically 16% too high (12 crystals), and static ones under 20 in those compounds were 13% off (10, mostly measured at room temperature)."}, "notes": ["In our tests on crystals that have gaps under 1.5 eV and no Pb or Bi, the electronic permittivity was up to 40% off.", "The indices and the reflectance, at normal incidence, hold well below the gap and above the vibrations, and the polarisability is by Clausius and Mossotti's relation. A single permittivity is a mean over directions, and the single index and the reflectance follow from the mean electronic permittivity. The principal indices are listed lowest first, and the birefringence is their spread.", "Tensors have x along a and y in the plane of a and b, and a Born tensor is that of the atom at its site's listed position, with a row for each direction of the field.", "The listed frequencies are harmonic, at Γ and transverse, with each degenerate set given once. Stability away from Γ wasn't calculated.", "The static permittivity is for a cell that keeps its shape, so it leaves out any part from a piezoelectric strain.", "The remaining notes are on the crystal's structure and ground state.", "r²SCAN puts Cu's and Ag's filled d levels too high, so such a compound's gap is typically 0.6 to 1.1 eV too narrow, and can close."], "caution": "Some of these results are doubtful; see the notes after them.", "structure": {"cell": {"a": 10.447, "b": 7.096, "c": 6.952, "beta": 131.37}, "sites": [["Ag", "4c", 0.1927, 0, 0.207], ["Sr", "2a", 0, 0.4992, 0], ["Ge", "2b", 0, 0.0142, 0.5], ["Se", "4c", 0.1662, 0.8131, 0.8604], ["S", "4c", 0.1661, 0.1918, 0.4793]], "relaxed_in": "r²SCAN", "starting_structure": "a calculated one from the Open Quantum Materials Database"}, "values": {"static_permittivity": 14.1, "electronic_permittivity": 6.63, "ionic_permittivity": 7.43, "refractive_index": 2.57, "principal_refractive_indices": [2.416, 2.607, 2.692], "birefringence": 0.276, "reflectance_below_the_gap": 0.194, "electronic_polarisability_Å3_per_formula_unit": 30.1, "static_permittivity_tensor": [[11.3, 0, -1.1], [0, 16.8, 0], [-1.1, 0, 14.1]], "electronic_permittivity_tensor": [[6.46, 0, -0.7], [0, 6.8, 0], [-0.7, 0, 6.62]], "born_charges_e": [{"site": "Ag", "mean": 1.09, "tensor": [[0.98, 0.07, -0.34], [0.18, 1.34, -0.08], [-0.37, -0.06, 0.97]]}, {"site": "Sr", "mean": 2.73, "tensor": [[2.81, 0, 0.29], [0, 2.79, 0], [0.28, 0, 2.58]]}, {"site": "Ge", "mean": 2.75, "tensor": [[2.91, 0, -0.01], [0, 2.37, 0], [0.03, 0, 2.97]]}, {"site": "Se", "mean": -1.83, "tensor": [[-1.79, -0.19, 0.16], [-0.05, -1.88, 0.26], [0.06, 0.49, -1.83]]}, {"site": "S", "mean": -2.0, "tensor": [[-2.05, -0.67, 0.05], [-0.57, -2.04, 0.04], [0.16, 0.16, -1.91]]}], "infrared_active_frequencies_cm-1": [44, 46, 51, 58, 59, 74, 89, 91, 117, 118, 145, 146, 159, 167, 175, 244, 250, 253, 273, 367, 378], "permittivity_that_each_adds": [0.27, 0.32, 0.06, 0.02, 0.92, 2.47, 0.0, 0.87, 0.14, 0.74, 0.01, 0.08, 0.11, 0.04, 0.4, 0.01, 0.23, 0.19, 0.19, 0.13, 0.21], "other_optical_frequencies_cm-1": [], "highest_polar_longitudinal_frequency_cm-1": 397}, "ground_state": {"method": "r²SCAN", "program": "dft", "energy_above_hull_meV_per_atom": 8, "magnetic_order": "none"}, "notes_on_the_results": {"notes": ["The k-mesh may be coarse for the vibrations. It wasn't refined further, since a small error in their forces would change the static permittivity by under 4%.", "The least direct gap is only 0.66 eV in r²SCAN, whose gaps are usually too narrow, so the electronic permittivity and the figures that grow with it may be too large. In our tests r²SCAN's ε∞ was 7% above measurement in GaAs, but 29% in Cu₂O, whose band edge has d states.", "Of the 7.43 that the ions add to the mean permittivity, 2.47 comes from the vibration at 74 cm⁻¹ (kinetic energy 48% Sr, 17% Se, 16% Ag and 12% Ge), 0.92 from that at 59 cm⁻¹ (58% Ag and 26% Sr) and 0.87 from that at 91 cm⁻¹ (30% Se, 25% S, 23% Sr, 11% Ag and 11% Ge). The lowest vibration that adds 0.1 or more is at 44 cm⁻¹ (49% Ag, 25% Se and 24% Sr), and adds 0.27. The polar vibrations' mean frequency, weighted by what each adds and taken over inverse squares, is 77 cm⁻¹.", "The lowest optical vibration's kinetic energy is 49% Ag, 25% Se and 24% Sr, and the highest one's 69% S and 30% Ge."]}, "run_times": {"this_property": ["r²SCAN DFPT Γ-point phonons, permittivity and Born charges with their ground state (8 atoms, 192 k-points, 726-point k-mesh for the density and further k-points of its own for the field's response): 7.3 min on 16 vCPUs (Intel Xeon)."]}}